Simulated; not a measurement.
{"material": "Zn(0001) on Sc-ended ScB₂(11−21) (aluminium diboride structure)", "family": "metal films on borides", "design": {"metal": "Zn(0001)", "substrate": "ScB2(11-21):Sc"}, "interface": "Zn(0001) on Sc-ended ScB₂(11−21) (aluminium diboride structure)", "metal_structure": "hcp", "model": "A clean film on a clean face, at 0 K. It is strained to a common cell with at least six of its atoms to a layer, and never to a smaller one or a multiple of that, even where the two lattices match, so it usually meets the face at many different sites. The work of adhesion is the work to part them, or twice the metal's surface energy if that is less. The contact angle follows from it by the Young–Dupré equation.", "method": "r²SCAN+rVV10 with PAW at 450 eV, in the DFT code. The learned potential PET-MAD searched for the face's reconstruction and the film's placing, and DFT relaxed the lowest that it found, with the ceramic's lower half held and the film's outer layers rigid. There is no dipole correction. The metal's surface energy is for the film's own strain, by r²SCAN+rVV10, with its own PAW datasets and a smooth cutoff centred on 360 eV. The crystal was strained in the plane as the film is, and its planes' spacing was relaxed. A slab of eight such planes, with one cell in the plane and so no room to reconstruct, was relaxed, and counted from that crystal. With no strain that method gives 0.58 J/m², against 0.58 at 450 eV in the DFT code. Each material's crystal, the ceramic's surface energy and an insulator's band edges were calculated once beforehand, and aren't among this design's timed runs. The crystals and edges are from the DFT code, and a surface energy whose method isn't given above is from the DFT code.", "check_against_measurements": {"summary": "The work of adhesion was compared with published wetting, mostly read at second hand (Samsonov 1973, Passerone 2006 and 2007, and others). Nearly all is of liquid drops, whose works were divided by 0.78, the median ratio of the liquids' measured tensions to the calculated surface energies. On 18 pairs, changes were 1.21 J/m² off, against 1.36 for predicting none. All 18 were calculated to wet fully, though 13 were measured at over 90°, perhaps on oxidised faces. Each value is then twice the metal's surface energy, whatever the substrate. With one disputed pair, Cu on TiB₂, the method is no better than predicting no change. The height is unchecked. Those pairs are all on TiB₂, ZrB₂ and HfB₂, so the other borides are unchecked, as are films of Sb, Bi and compounds.", "properties": {"work of adhesion": {"bar": "missed, with an error in a change of 1.21 J/m² where at most 0.45 was allowed, and 55% of signs right where 80% were needed", "least_change_taken_as_resolved": "1.3 J/m²"}}}, "warnings": ["This face's ending names its highest atoms, or an ionic crystal's highest cation, which needn't make up its whole outer plane."], "caution": "Some of these results are doubtful; see the notes after them.", "work_of_adhesion_J_per_m2": 1.31, "work_to_part_J_per_m2": 1.98, "work_to_part_before_sides_relax_J_per_m2": 2.81, "work_to_part_by_PET_MAD_J_per_m2": 1.74, "given_back_as_sides_relax_J_per_m2": {"film": 0.8, "ceramic": 0.04}, "contact_angle_degrees": 0, "metal_surface_energy_J_per_m2": 0.65, "ceramic_surface_energy_mean_of_both_faces_J_per_m2": 3.21, "first_layer_above_highest_ceramic_atom_angstrom": 1.85, "first_layer_to_nearest_ceramic_atom": {"Zn–B": {"least_angstrom": 2.18, "mean_angstrom": 3.05, "film_atoms": 10, "film_atoms_near_the_least": 3, "near_means_within_angstrom": 0.35}, "Zn–Sc": {"least_angstrom": 2.7, "mean_angstrom": 2.88, "film_atoms": 10, "film_atoms_near_the_least": 10, "near_means_within_angstrom": 0.35}}, "in_the_top_angstrom_of_a_cell_of_the_bare_face": "1 Sc and 2 B", "area_angstrom2": 62.8, "film_principal_strains": [0.04, 0.0183], "angle_as_laid_between_film_shortest_in_plane_bond_and_face_shortest_repeat_degrees": 19.5, "k_mesh": [5, 2, 1], "crystals": ["ScB₂ is indexed in P6/mmm, with a = 3.139 Å, c = 3.518 Å, as DFT relaxed it. It started from the Crystallography Open Database's entry 1510831, which PET-MAD relaxed first."], "structure_relaxed_by_PET_MAD": {"cell_angstrom": [[4.715, 0.0, 0.0], [0.023, 13.328, 0.0], [0.0, 0.0, 27.851]], "elements": ["B", "B", "B", "B", "B", "B", "Sc", "Sc", "Sc", "B", "B", "B", "B", "B", "B", "Sc", "Sc", "Sc", "B", "B", "B", "B", "B", "B", "Sc", "Sc", "Sc", "B", "B", "B", "B", "B", "B", "Sc", "Sc", "Sc", "B", "B", "B", "B", "B", "B", "Sc", "Sc", "Sc", "B", "B", "B", "B", "B", "B", "Sc", "Sc", "Sc", "Zn", "Zn", "Zn", "Zn", "Zn", "Zn", "Zn", "Zn", "Zn", "Zn", "Zn", "Zn", "Zn", "Zn", "Zn", "Zn", "Zn", "Zn", "Zn", "Zn", "Zn", "Zn", "Zn", "Zn", "Zn", "Zn", "Zn", "Zn", "Zn", "Zn", "Zn", "Zn", "Zn", "Zn", "Zn", "Zn", "Zn", "Zn", "Zn", "Zn"], "positions_angstrom": [[3.6, 0.154, 5.5], [0.465, 4.597, 5.5], [2.044, 9.039, 5.5], [1.35, 3.343, 5.5], [2.93, 7.785, 5.5], [4.509, 12.228, 5.5], [1.134, 0.801, 5.827], [2.713, 5.244, 5.827], [4.293, 9.686, 5.827], [2.354, 2.756, 6.68], [3.934, 7.199, 6.68], [0.798, 11.642, 6.68], [3.385, 1.297, 6.68], [0.249, 5.739, 6.68], [1.829, 10.182, 6.68], [4.678, 3.302, 7.423], [1.542, 7.745, 7.423], [3.122, 12.187, 7.423], [4.462, 0.918, 8.109], [1.327, 5.36, 8.109], [2.906, 9.803, 8.109], [2.359, 3.898, 8.108], [3.938, 8.341, 8.108], [0.803, 12.783, 8.108], [2.09, 1.475, 8.812], [3.67, 5.918, 8.812], [0.534, 10.36, 8.812], [3.4, 3.504, 9.544], [0.263, 7.941, 9.55], [1.84, 12.386, 9.551], [4.437, 2.029, 9.541], [1.3, 6.471, 9.552], [2.878, 10.914, 9.548], [1.049, 4.071, 10.238], [2.626, 8.508, 10.244], [4.201, 12.955, 10.243], [0.763, 1.644, 10.99], [2.341, 6.084, 11.009], [3.911, 10.534, 10.998], [1.798, 0.164, 10.997], [3.385, 4.612, 11.003], [0.248, 9.049, 10.996], [3.127, 2.216, 11.714], [4.704, 6.646, 11.753], [1.558, 11.086, 11.732], [4.487, 4.193, 12.289], [1.345, 8.642, 12.299], [2.906, 13.097, 12.328], [0.746, 2.816, 12.266], [2.322, 7.256, 12.302], [3.892, 11.698, 12.3], [0.515, 0.349, 13.114], [2.142, 4.82, 13.181], [3.728, 9.282, 13.145], [5.273, 14.268, 15.758], [7.584, 11.888, 14.278], [4.467, 16.431, 14.242], [7.613, 14.451, 14.55], [5.028, 18.657, 15.38], [6.704, 16.65, 15.598], [6.054, 20.953, 14.254], [8.39, 20.776, 15.347], [5.274, 24.846, 15.27], [7.183, 23.038, 15.592], [6.128, 15.436, 17.839], [8.375, 14.041, 17.74], [6.134, 18.136, 17.771], [8.549, 16.736, 17.444], [6.044, 20.787, 16.956], [8.417, 19.399, 17.634], [5.926, 23.398, 17.74], [8.397, 22.041, 17.777], [6.048, 12.711, 17.721], [8.332, 24.73, 17.366], [5.286, 14.07, 19.981], [7.641, 12.737, 19.981], [5.29, 16.736, 19.981], [7.646, 15.403, 19.981], [5.295, 19.401, 19.981], [7.65, 18.068, 19.981], [5.3, 22.067, 19.981], [7.655, 20.734, 19.981], [5.304, 24.732, 19.981], [7.66, 23.399, 19.981], [6.074, 15.403, 22.352], [8.429, 14.07, 22.352], [6.079, 18.068, 22.352], [8.434, 16.736, 22.352], [6.083, 20.734, 22.352], [8.438, 19.401, 22.352], [6.088, 23.399, 22.352], [8.443, 22.067, 22.352], [6.069, 12.737, 22.352], [8.448, 24.732, 22.352]]}, "structure_relaxed_by_DFT": {"cell_angstrom": [[4.715, 0.0, 0.0], [0.023, 13.328, 0.0], [0.0, 0.0, 27.851]], "elements": ["B", "B", "B", "B", "B", "B", "Sc", "Sc", "Sc", "B", "B", "B", "B", "B", "B", "Sc", "Sc", "Sc", "B", "B", "B", "B", "B", "B", "Sc", "Sc", "Sc", "B", "B", "B", "B", "B", "B", "Sc", "Sc", "Sc", "B", "B", "B", "B", "B", "B", "Sc", "Sc", "Sc", "B", "B", "B", "B", "B", "B", "Sc", "Sc", "Sc", "Zn", "Zn", "Zn", "Zn", "Zn", "Zn", "Zn", "Zn", "Zn", "Zn", "Zn", "Zn", "Zn", "Zn", "Zn", "Zn", "Zn", "Zn", "Zn", "Zn", "Zn", "Zn", "Zn", "Zn", "Zn", "Zn", "Zn", "Zn", "Zn", "Zn", "Zn", "Zn", "Zn", "Zn", "Zn", "Zn", "Zn", "Zn", "Zn", "Zn"], "positions_angstrom": [[3.6, 0.154, 5.5], [0.465, 4.597, 5.5], [2.044, 9.039, 5.5], [1.35, 3.343, 5.5], [2.93, 7.785, 5.5], [4.509, 12.228, 5.5], [1.134, 0.801, 5.827], [2.713, 5.244, 5.827], [4.293, 9.686, 5.827], [2.354, 2.756, 6.68], [3.934, 7.199, 6.68], [0.798, 11.642, 6.68], [3.385, 1.297, 6.68], [0.249, 5.739, 6.68], [1.829, 10.182, 6.68], [4.678, 3.302, 7.423], [1.542, 7.745, 7.423], [3.122, 12.187, 7.423], [4.462, 0.918, 8.109], [1.327, 5.36, 8.109], [2.906, 9.803, 8.109], [2.359, 3.898, 8.108], [3.938, 8.341, 8.108], [0.803, 12.783, 8.108], [2.09, 1.475, 8.812], [3.67, 5.918, 8.812], [0.534, 10.36, 8.812], [3.394, 3.501, 9.534], [0.255, 7.946, 9.533], [1.838, 12.384, 9.54], [4.435, 2.021, 9.529], [1.299, 6.469, 9.536], [2.876, 10.906, 9.533], [1.053, 4.072, 10.249], [2.624, 8.508, 10.257], [4.208, 12.954, 10.251], [0.775, 1.636, 10.972], [2.354, 6.08, 10.979], [3.926, 10.532, 10.969], [1.808, 0.176, 10.984], [3.38, 4.628, 10.976], [0.243, 9.063, 10.972], [3.137, 2.218, 11.721], [4.709, 6.65, 11.761], [1.577, 11.092, 11.742], [4.486, 4.198, 12.26], [1.334, 8.643, 12.273], [2.924, 13.114, 12.312], [0.739, 2.815, 12.247], [2.317, 7.248, 12.273], [3.909, 11.698, 12.262], [0.559, 0.369, 13.11], [2.175, 4.857, 13.163], [3.752, 9.299, 13.12], [5.313, 14.271, 15.744], [7.708, 11.868, 14.244], [4.447, 16.468, 14.217], [7.679, 14.403, 14.607], [5.072, 18.689, 15.342], [6.752, 16.616, 15.53], [6.085, 20.988, 14.217], [8.414, 20.792, 15.318], [5.378, 24.948, 15.32], [7.274, 23.095, 15.592], [6.097, 15.465, 17.784], [8.378, 14.082, 17.676], [6.088, 18.139, 17.701], [8.465, 16.763, 17.547], [6.074, 20.793, 16.88], [8.403, 19.408, 17.548], [5.966, 23.412, 17.693], [8.429, 22.041, 17.736], [6.076, 12.734, 17.723], [8.403, 24.752, 17.453], [5.278, 14.078, 19.926], [7.633, 12.746, 19.926], [5.282, 16.744, 19.926], [7.638, 15.411, 19.926], [5.287, 19.41, 19.926], [7.642, 18.077, 19.926], [5.292, 22.075, 19.926], [7.647, 20.742, 19.926], [5.296, 24.741, 19.926], [7.651, 23.408, 19.926], [6.066, 15.411, 22.296], [8.421, 14.078, 22.296], [6.07, 18.077, 22.296], [8.426, 16.744, 22.296], [6.075, 20.742, 22.296], [8.43, 19.41, 22.296], [6.08, 23.408, 22.296], [8.435, 22.075, 22.296], [6.061, 12.746, 22.296], [8.44, 24.741, 22.296]]}, "work_of_adhesion_is_capped": "The calculated work to part is larger than the metal's own work of cohesion, so the work of adhesion is the latter. The work to part is the interface's, and a margin of under about 0.1 J/m² doesn't settle which would break first.", "notes_on_the_results": {"warnings": ["The first layer's atoms have moved sideways against one another by 0.8 Å in rms, so that layer has turned or rearranged under the rest of the film, and the results are for that structure. In PET-MAD this placing takes 1.74 J/m² to part, against a median of 1.74 for all 16.", "To fit the cell, the film's area is enlarged by over 5%. The metal's surface energy is that strained film's. The comparison with measurements used unstrained ones, so it doesn't test this one.", "The work to part, the contact angle and any cap on the work of adhesion are the strained film's too. A thick film or a drop would shed the strain, and its values would need a less strained cell."]}, "run_times": ["search of a film's placings with PET-MAD (94 atoms): 94 s on 16 vCPUs (AMD EPYC).", "r²SCAN+rVV10 relaxation of a slab, 5 runs (40 to 94 atoms): 41 to 513 s each on 16 vCPUs (Intel Xeon).", "r²SCAN+rVV10 relaxation of a metal's crystal and slab, 2 runs (2 to 8 atoms): 37 to 40 s each on 16 vCPUs (Intel Xeon)."]}